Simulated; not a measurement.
{"formula": "HfNb", "space_group": "P4/nmm", "property": "plasma frequency and Fermi velocity", "method": {"name": "r²SCAN", "program": "The DFT code and BoltzTraP2 26.3.1", "known_error": "In our tests on 28 metals, its plasma frequencies missed the measured ones by 13% in the median and were mostly too high, most of all in the magnets Fe and FeSn, at 1.7 and 2.6 times the measured."}, "notes": ["BoltzTraP2 interpolated the bands from 1470 irreducible k-points. The sums over the Fermi surface are at 300 K, without spin–orbit coupling. The plasma frequency is Drude's, unscreened. All electrons are taken to have one mean free path λ, which isn't calculated. Correlations that make electrons heavier are left out."], "structure": {"origin_choice": 2, "cell": {"a": 3.368, "c": 7.097}, "sites": [["Hf", "2c", 0.25, 0.25, 0.1447], ["Nb", "2c", 0.25, 0.25, 0.6018]], "relaxed_in": "r²SCAN", "starting_structure": "a calculated one from the Alexandria database"}, "values": {"plasma_frequency_eV": 5.75, "rms_fermi_velocity_1e5_m_per_s": 4.26, "resistivity_times_mean_free_path_1e-16_ohm_m2": 6.7, "lowest_plasma_frequency_eV": 4.25, "highest_plasma_frequency_eV": 6.36, "resistivity_times_mean_free_path_along_best_axis_1e-16_ohm_m2": 5.42, "resistivity_times_mean_free_path_along_worst_axis_1e-16_ohm_m2": 12.7}, "ground_state": {"method": "r²SCAN", "program": "dft", "energy_above_hull_meV_per_atom": 53, "magnetic_order": "none"}, "notes_on_the_results": {"notes": ["The plasma frequency is 6.36 eV in the ab plane and 4.25 along c, with a root mean square of 5.75. On their own k-mesh, these sums have 1.40 states per eV and atom at the Fermi level.", "The resistivity times λ is 5.42 × 10⁻¹⁶ Ω m² in the ab plane and 12.7 along c, with a harmonic mean of 6.70."]}, "run_times": {"this_property": ["r²SCAN single point with band energies, 6 runs (4 atoms, 512 k-points): from 11 s (bands at 105 k-points) to 20 s (bands at 320 k-points) on 4 vCPUs (AMD EPYC), summing to 91 s.", "r²SCAN single point with band energies (4 atoms, 512 k-points, bands at 1,470 k-points): 9 s on 16 vCPUs (AMD EPYC).", "BoltzTraP2, band interpolation and Boltzmann transport, 4 runs (4 atoms, 6 bands): from 5 s (105 irreducible k-points) to 16 s (1,470 irreducible k-points) on 4 vCPUs (Intel Xeon), summing to 34 s.", "Together these used 11 vCPU-minutes."]}}